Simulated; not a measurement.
{"formula": "HfCu6Zn5", "space_group": "Cmmm", "property": "orbital make-up of the electronic states", "method": {"name": "r²SCAN, with Löwdin's projections of the states", "program": "our DFT code", "known_error": "In our tests on 61 crystals, our DFT code and VASP agreed within 0.05 eV on a centre and 1 point on a share nine times in ten, but another choice of orbitals often changes a share by 10 to 60% of itself, and typically moves a centre by 0.1 eV, or by 0.3 for an early metal's d and 0.7 for a metal's p."}, "notes": ["Our DFT code projects the states on free atoms' orbitals, made orthogonal by Löwdin's method, and our own script averages over energy, so counts and shares are approximate.", "A shell's centre is the mean energy of the middle 80% of its filled states, over all its element's atoms, and its marks are the means around their 10% and 90% points. Its count includes its share of the bonds, so a formally empty shell has one too.", "In our tests against measurement (in arXiv:1505.05245 and arXiv:2007.11150), r²SCAN put the d states of Zn and Cd 1.6 to 3.2 eV too high.", "Energies are from the Fermi level, and states are counted down to −12 eV, or −17 for Hf 5d and Zn 3d. A shell may have gaps between its marks, so its centre is a mean and needn't be a level. Weight in a distant band can pull a mark far out, and the centre too.", "Densities of states are of both spins, and are converged to about 5%, except beside narrow peaks and in dips. Those at the Fermi level are averaged over about 0.1 eV, so beside a steep edge they take in its tail.", "These states are calculated without spin–orbit coupling, which would split Hf 5d."], "caution": "Some of these results are doubtful; see the notes after them.", "structure": {"cell": {"a": 4.25, "b": 12.618, "c": 5.908}, "sites": [["Hf", "2a", 0, 0, 0], ["Cu", "4l", 0, 0.5, 0.2625], ["Cu", "8n", 0, 0.1742, 0.262], ["Zn", "2d", 0, 0, 0.5], ["Zn", "4i", 0, 0.3344, 0], ["Zn", "4j", 0, 0.3395, 0.5]], "relaxed_in": "r²SCAN", "starting_structure": "a calculated one from the Alexandria database"}, "values": {"filled_shells": {"Hf 5d": {"electrons_per_atom": 3.8, "centre_eV": -2.78, "lower_mark_eV": -6.4, "upper_mark_eV": -0.4}, "Cu 3d": {"electrons_per_atom": 9.8, "centre_eV": -3.62, "lower_mark_eV": -4.7, "upper_mark_eV": -2.8}, "Zn 3d": {"electrons_per_atom": 10.0, "centre_eV": -7.79, "lower_mark_eV": -8.2, "upper_mark_eV": -7.2}}, "states_at_the_fermi_level_per_eV_per_atom": 0.25, "mean_states_per_eV_per_atom_in_ranges_from_the_fermi_level": {"−1.5 to 0 eV": 0.32, "−0.3 to 0 eV": 0.25, "0 to 0.3 eV": 0.27, "0 to 1.5 eV": 0.32}, "shares_at_the_fermi_level_percent": {"Hf 5d": 30, "Cu 3d": 13, "Zn 3d": 1, "the rest": 56}, "states_at_the_fermi_level_per_eV_per_atom_of_its_element": {"Hf 5d": 0.89, "Cu 3d": 0.065, "Zn 3d": 0.007}}, "ground_state": {"method": "r²SCAN", "program": "our DFT code", "energy_above_hull_meV_per_atom": 65, "magnetic_order": "none"}, "notes_on_the_results": {"notes": ["Within 1.5 eV of the Fermi level the density of states, per eV and atom and averaged over about 0.1 eV, is highest (0.41) at the lower end of that range. Within 1.5 eV of the Fermi level it is lowest (0.25) at the Fermi level.", "The rest of the states lies in shells that aren't named, such as most elements' outer s, or in no orbital, as between the atoms. At the Fermi level it is so large that the named shells are a poor description. Most metals' empty p shells aren't projected on, so their neighbours' counts and shares take in part of that weight.", "The remaining notes are on the crystal's structure and ground state.", "The crystal's relaxation began in space group P2/m with 12 atoms in the primitive cell, and ended within 0.03 Å of the higher symmetry of space group Cmmm."]}, "run_times": {"this_property": ["Our DFT code, r²SCAN single point with density of states (12 atoms, 324 k-points, 1,936-point k-mesh for the density of states): 1.7 min on 16 vCPUs (Intel Xeon)."]}}